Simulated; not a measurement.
{"formula": "Cu2Zn0.375Mg0.625SiS4", "space_group": "Pmn2_1", "property": "random alloy", "of": {"alloy": "Cu2Zn1-xMgxSiS4", "x": 0.625}, "method": {"name": "r²SCAN on a special quasirandom cell of 128 atoms, at 0 K and without the entropy of mixing; the gap is HSE06's without spin–orbit coupling, self-consistent on one k-point, plus what a dense mesh adds in the end members, and with degenerate band edges averaged", "program": "The DFT code, and icet 4.0 for the arrangement", "known_error": "In our tests on 80 compounds of Cu or Ag, HSE06 missed the measured gap by 0.35 eV on average, and was usually too narrow; in 15 alloys, mostly of tetrahedral semiconductors, its bowing was 0.2 eV off on average."}, "notes": ["A point with no name holds a band edge of an end member, and in the alloy may lie on a valley's slope.", "In our tests two codes' mixing energies differed by up to 1.3 meV per atom, which here would be 0.04 eV in the interaction parameter.", "The distances are means over each shared site's 4 nearest atoms.", "Coordinates of k are in the reciprocal axes of the conventional cell."], "structure": {"cell": {"a": 7.454, "b": 6.408, "c": 6.15}, "sites": [["Cu", "4b", 0.248, 0.1747, 0], [{"Zn": 0.375, "Mg": 0.625}, "2a", 0, 0.3457, 0.4901], ["Si", "2a", 0, 0.6751, 0.9911], ["S", "2a", 0, 0.3574, 0.8832], ["S", "2a", 0, 0.6896, 0.3395], ["S", "4b", 0.2316, 0.8365, 0.8699]], "relaxed_in": "r²SCAN", "starting_structure": "one between the relaxed Cu2ZnSiS4 and Cu2MgSiS4, both begun in the structure of Cu2ZnSiS4, which is a measured one from the Crystallography Open Database"}, "values": {"band_gap_eV": 2.84, "band_gap_with_spin_orbit_eV": 2.83, "gap_type": "direct", "valence_top_at": "Γ", "conduction_bottom_at": "Γ", "gaps_to_the_conduction_edge_at_other_points_eV": {"near k = (0, 0, 0.4)": 3.12, "near k = (0, 0, 0.22)": 3.3}, "bowing_at_this_x_eV": 0.35, "end_members_gaps_in_this_structure_eV": {"Cu2ZnSiS4": 2.67, "Cu2MgSiS4": 3.07}, "mixing_energy_meV_per_atom": 1.2, "interaction_parameter_eV_per_shared_site": 0.042, "formation_energy_eV_per_atom": -0.782, "density_g_per_cm3": 3.65, "volume_Å3_per_atom": 18.36, "volume_above_vegards_law_percent": 0.0, "mean_nearest_neighbour_distances_Å": {"Zn–S": 2.36, "Mg–S": 2.45}}, "ground_state": {"method": "r²SCAN", "program": "dft", "energy_above_hull_meV_per_atom": 3}, "notes_on_the_results": {"notes": ["The structure is the supercell's average, in Cu2ZnSiS4's symmetry, and the atoms lie up to 0.09 Å from its sites. A learned potential took the relaxation's first steps, and DFT finished it.", "The formation energy is relative to fcc Cu, hcp Mg, hcp Zn, diamond Si and orthorhombic S₈."]}, "run_times": {"this_property": ["r²SCAN single point, 2 runs (16 atoms): 17 s (150 k-points) and 30 s (36 k-points, spin-polarised) on 4 vCPUs (AMD EPYC).", "r²SCAN relaxation (16 atoms, 36 k-points, 4 steps): 11 s on 4 vCPUs (AMD EPYC).", "r²SCAN single point with band energies (16 atoms, 36 k-points, bands at 72 k-points): 8 s on 16 vCPUs (AMD EPYC).", "r²SCAN single point with band energies (16 atoms, 36 k-points, bands at 4 k-points): 16 s on 4 vCPUs (AMD EPYC).", "The learned potential PET-MAD, first guess at the structure, which DFT may not use (16 atoms): 14 s on 4 vCPUs (AMD EPYC).", "r²SCAN single point, 4 runs (16 atoms): from 23 s (36 k-points, spin-polarised) to 33 s (64 k-points) on 4 vCPUs (AMD EPYC), summing to 1.8 min.", "r²SCAN relaxation (16 atoms, 36 k-points, 5 steps): 21 s on 4 vCPUs (AMD EPYC).", "r²SCAN relaxation (128 atoms, 2×2×2 k-mesh, 4 steps): 2.5 min on 16 vCPUs (AMD EPYC).", "r²SCAN single point with band energies, 2 runs: 12 s (16 atoms, 36 k-points, bands at 72 k-points) and 48 s (128 atoms, 1 k-point, bands at 4 k-points) on 16 vCPUs (AMD EPYC).", "r²SCAN single point with band energies, 3 runs (16 atoms, bands at 4 k-points): from 9 s to 14 s (both of those: 8 k-points) on 4 vCPUs (AMD EPYC), summing to 36 s.", "The learned potential PET-MAD, relaxations of the shaken end members, with the choice of their supercell (128 atoms): 54 s on 4 vCPUs (AMD EPYC).", "HSE06 single point with band energies, 4 runs (16 atoms, bands at 4 k-points): from 26 s to 40 s (both of those: 36 k-points) on 16 vCPUs (AMD EPYC), summing to 2.1 min.", "icet and the learned potential PET-MAD, search for a special quasirandom structure, and its relaxation to start DFT from (128 atoms): 53 s on 4 vCPUs (AMD EPYC).", "r²SCAN+SOC single point with band energies, 2 runs (16 atoms, 8 k-points, bands at 4 k-points): 27 to 36 s each on 4 vCPUs (AMD EPYC).", "HSE06 single point with unfolded bands (128 atoms, 1 k-point, bands at 4 k-points): 43 min on 32 vCPUs (AMD EPYC).", "Together these used 25 vCPU-hours.", "Its runs, timed or not, include those on its pure end members."]}}